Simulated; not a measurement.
{"property": "formation energy and charge levels of a defect in a 2D semiconductor or insulator", "host": "monolayer WSe₂ (2H)", "formula": "WSe2", "defect": "Mo on a site of Se", "symbol": "Mo_Se", "series": ["Atoms on a site of Se, in monolayer WSe₂, with what is put in changing", "Monolayers with Mo on the site of an anion, with the host changing"], "method": "Plane-wave PAW DFT in our DFT code, on a free-standing monolayer that repeats only in its plane, with no symmetry and no vibrations. r²SCAN+rVV10 made 93 rough relaxations in a cell of 48 sites at one k-point, from different sites, remade bonds, random moves and net spins, and from the lowest neutral shapes among 120 relaxations in the learned potential PET-MAD and in another. r²SCAN+rVV10 relaxed the lowest few at each charge in the main cell of 108 sites at Γ, and HSE06, which has no dispersion here, relaxed the lowest few of those, and each charge's shape at the next. r²SCAN+rVV10 also tried HSE06's lowest. rev-vdW-DF2 relaxed only r²SCAN+rVV10's lowest, or failing that HSE06's. Each of these three functionals has its own lattice, which is held. Forces were brought under 0.025 eV/Å. The charges from −2 to +2 were tried. The screened hybrid is a single point on HSE06's structure. It is r²SCAN with a share of exact exchange that follows the sheet's calculated screening, from 6% at short range to 100% at long range. Spin–orbit coupling is only in the values that name it, which are single points with any moment along the normal. Each listed charge's lowest state in the main cell was tested by our DFT code's search for lower electronic states. A charged cell is corrected to a lone defect by our own form of the dielectric-slab correction (after Komsa and others, Phys. Rev. X 4, 031044), with r²SCAN+rVV10's static polarisabilities and the far atoms' potentials.", "lab_check_and_known_error": "This kind missed its lab check for levels, sites and ionisation energies, and passed it for the type of doping. The levels were measured by tunnelling in Mo and W dichalcogenides on substrates, while these sheets are free, and are themselves uncertain by 0.1 to 0.35 eV. With spin–orbit shifts added, HSE06's one-electron levels missed 21 measured depths by 0.30 eV on average (14% of the gap, against a mark of 10%), mostly by being shallower, and ordered 87% of clearly different pairs rightly. Its charge transition levels missed 12 by 0.29 eV (15%), the screened hybrid's by 0.27 (14%), and both ordered only 55% rightly. HSE06 had the measured type of doping in 24 of 26 cases, and the site, shape or spin in 10 of 14, some of them measured on thicker crystals, and two hosts' ionisation energies missed by 3% on average. Before doubtful measurements were set aside those were 25 of 29, 10 of 15 and, for three hosts, 6%. No formation energy was checked against a measurement. In r²SCAN+rVV10, and mostly in Mo and W dichalcogenides, a cell about twice as large moved formation energies and levels by 0.02 eV on average (under 1% of the mean energy or gap), though a shallow carrier's can move by 0.2. In that functional VASP repeated 49 formation energies to 0.02 eV on average (0.7% of their mean size), and 99 levels to under 0.01 eV (0.3% of the gap). In 59 cases from across this kind, a search with three times the starts found an HSE06 state that was over 0.1 eV lower (4% of a typical gap) at 10 of 195 charges, by up to 0.85 eV, though at none in a Mo or W dichalcogenide.", "definitions": "A defect counts as named while its guests stay near their sites and no other atom leaves its own by most of a bond. Other defects of the same atoms, such as swaps, weren't searched in full. Charge transition levels are thermodynamic, between the lowest shapes and spins found at each charge, and include the weakly screened energy of charging a sheet in vacuum. Of the band gaps, only the screened hybrid's and G₀W₀'s have that energy too, so a level just beyond another method's edge (a negative depth) can be inside a free sheet's gap. The screened hybrid's depths can be a few tenths of an eV too large, as its gap is mostly wider than G₀W₀'s and lacks spin–orbit coupling. A substrate or a dielectric would narrow the gap, and make donors and acceptors shallower. A carrier spreads over the cell if its mean weight on the outer half of the atoms is over 60% of that on all. A charge that is only such a carrier isn't counted, and a method that doesn't hold a charge has no value for its levels. A defect that is positive at mid-gap acts as a donor, and one that is negative as an acceptor, while a neutral one may still be a deep trap. There two charges are given where a level lies within 0.1 eV, and a neutral defect's spread carrier counts as given up. The screening length is 2π times the in-plane polarisability. One-electron levels are Kohn–Sham eigenvalues above that method's valence band, aligned by the far atoms with no charge correction. They're among the ten bands on either side of the last filled one, less those that spread over the cell. Without spin or spin–orbit coupling each holds two electrons. HSE06's solid reservoirs have r²SCAN+rVV10's cells, which are scaled to its own minimum unless they hold layers, chains or molecules. In a limit that is rich in one of the host's elements, the monolayer sets the other's, and no further compound is considered. A method in which the monolayer is unstable against its elements has no such limits. Heights count from the bent sheet, and nearest atoms are in Å from the defect's middle, with z along the normal. Moments are Hirshfeld's. A small v is a vacancy.", "notes": ["In HSE06 the level to the charge +2 lies well inside the valence band, and isn't listed.", "At the charge -2, HSE06 didn't hold a further electron at the defect."], "host_values": {"lattice_constants_Å": {"HSE06": [3.287], "r²SCAN+rVV10": [3.299], "rev-vdW-DF2": [3.304]}, "bonds_in_HSE06_Å": {"W–Se": [2.52]}, "band_gap_eV": {"HSE06": 2.08, "screened hybrid": 2.58, "r²SCAN+rVV10": 1.7, "rev-vdW-DF2": 1.6, "r²SCAN+rVV10 with spin–orbit coupling": 1.41, "G₀W₀ from r²SCAN, on HSE06's structure": 2.35}, "valence_band_from_the_vacuum_eV": {"HSE06": -5.47, "screened hybrid": -5.77, "r²SCAN+rVV10": -5.34, "rev-vdW-DF2": -5.31, "r²SCAN+rVV10 with spin–orbit coupling": -5.09}, "static_screening_length_in_r²SCAN+rVV10_Å": 44.1, "formation_energy_eV_per_formula_unit": {"HSE06": -1.94, "r²SCAN+rVV10": -1.62, "rev-vdW-DF2": -1.48}}, "formation_energy_when_neutral_eV": {"from bcc Mo and solid Se (P3_121)": {"HSE06": 5.07, "r²SCAN+rVV10": 5.23, "rev-vdW-DF2": 5.2}, "on the two limits": "They are lower bounds, since a guest's own compounds with the host's elements may form first, which can raise them by several eV.", "W-rich, with Mo from bcc Mo": {"HSE06": 4.1, "r²SCAN+rVV10": 4.42, "rev-vdW-DF2": 4.46}, "Se-rich, with Mo from bcc Mo": {"HSE06": 5.07, "r²SCAN+rVV10": 5.23, "rev-vdW-DF2": 5.2}}, "charge_with_the_Fermi_level_at_mid_gap": {"HSE06": "0", "screened hybrid": "0", "r²SCAN+rVV10": "0", "rev-vdW-DF2": "0"}, "charges_stable_within_the_gap": {"HSE06": [1, 0, -1], "screened hybrid": [1, 0, -1]}, "charge_transition_levels": [{"transition": "(+1/0)", "from_the_vacuum_eV": {"HSE06": -5.18, "screened hybrid": -5.16, "r²SCAN+rVV10": -5.14, "rev-vdW-DF2": -5.1, "r²SCAN+rVV10 with spin–orbit coupling": -5.12}, "above_the_valence_band_eV": {"HSE06": 0.29, "screened hybrid": 0.61, "r²SCAN+rVV10": 0.21, "rev-vdW-DF2": 0.21, "r²SCAN+rVV10 with spin–orbit coupling": -0.03}, "below_the_conduction_band_eV": {"HSE06": 1.79, "screened hybrid": 1.97, "r²SCAN+rVV10": 1.49, "rev-vdW-DF2": 1.38, "r²SCAN+rVV10 with spin–orbit coupling": 1.44}}, {"transition": "(0/-1)", "from_the_vacuum_eV": {"HSE06": -4.01, "screened hybrid": -4.05, "r²SCAN+rVV10": -4.05, "rev-vdW-DF2": -3.94, "r²SCAN+rVV10 with spin–orbit coupling": -4.03}, "above_the_valence_band_eV": {"HSE06": 1.47, "screened hybrid": 1.72, "r²SCAN+rVV10": 1.3, "rev-vdW-DF2": 1.37, "r²SCAN+rVV10 with spin–orbit coupling": 1.06}, "below_the_conduction_band_eV": {"HSE06": 0.61, "screened hybrid": 0.86, "r²SCAN+rVV10": 0.4, "rev-vdW-DF2": 0.23, "r²SCAN+rVV10 with spin–orbit coupling": 0.35}}], "agreement_of_the_methods": "HSE06, r²SCAN+rVV10 and rev-vdW-DF2 agree on the sign of the formation energy from the elements, and span 0.16 eV, or 3% of the largest. HSE06, screened hybrid, r²SCAN+rVV10 and rev-vdW-DF2 agree on its charge at mid-gap. From the vacuum, the 4 functionals' (+1/0) levels span 0.08 eV, or 4% of HSE06's gap. From the vacuum, the 4 functionals' (0/-1) levels span 0.11 eV, or 5% of HSE06's gap.", "states": [{"charge": 1, "method": "HSE06", "net_spin_μB": 1, "structure": "One Mo lies 0.14 Å outwards and 0.49 Å sideways from a site of Se, with 4 W at 2.54 (×2), 2.84 and 3.77 Å and 4 Se at 2.76 (×2) and 3.21 (×2) Å.", "largest_moments_μB": ["Mo 0.96", "W 0.09", "W -0.06", "W -0.06"], "Bader_charges_e": ["Mo +0.50"], "one_electron_levels_in_the_gap_eV": {"HSE06": ["1.22: up, empty, 49% on Mo, 27% on W, 24% on Se", "1.42: up, empty, 54% on Mo, 25% on W, 21% on Se", "1.92: up, empty, 62% on W, 28% on Se, 10% on Mo", "1.99: up, empty, 66% on W, 23% on Se, 11% on Mo", "1.47: down, empty, 43% on Mo, 31% on W, 26% on Se", "1.73: down, empty, 41% on Mo, 33% on W, 25% on Se", "1.97: down, empty, 40% on W, 35% on Mo, 26% on Se"], "r²SCAN+rVV10 with spin–orbit coupling": ["0.51: empty", "0.66: empty", "0.71: empty", "1.03: empty", "1.23: empty", "1.30: empty", "1.37: empty"]}, "charge_correction_eV": 0.78, "nearest_atoms": ["Mo 0.00 0.00 1.70", "W 0.00 -2.22 -0.08", "W 1.59 0.45 -0.23", "W -1.59 0.45 -0.23", "Se 1.55 2.27 1.60", "Se -1.56 2.27 1.60", "Se 3.17 -0.50 1.55", "Se -3.18 -0.50 1.55", "Se -1.60 -3.23 1.60", "Se 1.60 -3.23 1.60", "Se 0.00 -0.48 -1.93", "W 0.00 3.31 -0.10"], "next_states_found": [{"higher_by_eV": {"HSE06": 0.38}, "net_spin_μB": 3, "structure": "One Mo lies 0.28 Å outwards and 0.38 Å sideways from a site of Se, with 3 W at 2.53, 2.81 and 2.84 Å and 4 Se at 2.87, 2.89, 3.21 and 3.25 Å."}]}, {"charge": 0, "method": "HSE06", "net_spin_μB": 2, "structure": "One Mo lies 0.21 Å outwards and 0.08 Å sideways from a site of Se, with 3 W at 2.61 and 2.67 (×2) Å and 6 Se at 3.12 (×2), 3.21 (×2) and 3.25 (×2) Å.", "largest_moments_μB": ["Mo 1.95", "W -0.15", "W -0.14", "W -0.13", "W 0.08", "W 0.08", "W 0.08"], "Bader_charges_e": ["Mo +0.44"], "one_electron_levels_in_the_gap_eV": {"HSE06": ["0.12 (×2): up, filled, 44% on Mo, 34% on W, 23% on Se", "1.62: up, empty, 56% on Mo, 24% on W, 20% on Se"], "r²SCAN+rVV10 with spin–orbit coupling": ["0.13: filled", "0.24: filled", "0.80: empty"]}, "nearest_atoms": ["Mo 0.00 0.00 1.78", "W 0.05 -1.87 -0.14", "W 1.63 0.87 -0.15", "W -1.51 0.86 -0.17", "Se -1.50 2.72 1.58", "Se -3.11 -0.08 1.58", "Se 3.24 -0.06 1.59", "Se 1.66 -2.80 1.59", "Se 1.65 2.73 1.58", "Se -1.54 -2.81 1.58", "Se 0.07 -0.05 -1.89"]}, {"charge": -1, "method": "HSE06", "net_spin_μB": 3, "structure": "One Mo lies 0.27 Å outwards from a site of Se, with 3 W at 2.72 Å and 6 Se at 3.21 Å.", "largest_moments_μB": ["Mo 2.92", "W -0.19", "W -0.19", "W -0.19", "W 0.10", "W 0.10", "W 0.10"], "Bader_charges_e": ["Mo +0.40"], "one_electron_levels_in_the_gap_eV": {"HSE06": ["0.45 (×2): up, filled, 57% on Mo, 25% on W, 18% on Se", "0.67: up, filled, 55% on Mo, 28% on W, 18% on Se", "0.32 (×2): down, filled, 57% on W, 26% on Se, 17% on Mo"], "r²SCAN+rVV10 with spin–orbit coupling": ["0.19: filled", "0.47: filled", "0.55: filled", "0.67: filled"]}, "charge_correction_eV": 0.71, "nearest_atoms": ["Mo 0.00 0.00 1.86", "W -1.62 0.93 -0.12", "W 1.62 0.93 -0.12", "W 0.00 -1.87 -0.12", "Se -1.59 2.77 1.59", "Se 1.61 -2.77 1.59", "Se 3.20 -0.01 1.59", "Se 1.59 2.77 1.59", "Se -3.20 -0.01 1.59", "Se -1.60 -2.77 1.59", "Se 0.00 0.00 -1.80"]}], "lowest_neutral_shapes_of_the_search": [{"method": "r²SCAN+rVV10, roughly, in the small cell", "above_the_lowest_eV": 0.0, "net_spin_μB": 2, "structure": "One Mo lies 0.20 Å outwards and 0.14 Å sideways from a site of Se, with 3 W at 2.57 and 2.67 (×2) Å and 4 Se at 3.08 (×2), 3.22 and 3.24 Å."}, {"method": "r²SCAN+rVV10, roughly, in the small cell", "above_the_lowest_eV": 0.58, "net_spin_μB": 0, "structure": "One Mo lies 0.53 Å inwards and 0.75 Å sideways from a site of Se, with 4 W at 2.40 (×2), 2.80 and 3.24 Å and 3 Se at 2.66 and 2.70 (×2) Å."}, {"method": "r²SCAN+rVV10, roughly, in the small cell", "above_the_lowest_eV": 1.7, "net_spin_μB": 0, "structure": "One W lies 0.11 Å along the normal and 1.36 Å sideways from a site of W, with 6 Se at 2.50 (×2), 2.58 (×2), 2.77 and 2.79 Å, 4 W at 2.55 (×2) and 3.65 (×2) Å and 1 Mo at 2.66 Å. From it, that site's other neighbours are 1 Se at 3.45 Å. One Mo lies 0.81 Å inwards and 0.79 Å sideways from a site of Se, with 3 Se at 2.47 and 2.83 (×2) Å and 5 W at 2.58 (×2), 2.66 and 3.63 (×2) Å. Those two sites are 2.53 Å apart."}], "run_times": ["r²SCAN+rVV10 single point in our DFT code (48 atoms): 18 s on 4 vCPUs (AMD EPYC).", "r²SCAN+rVV10 rough relaxations of the search, up to eight in turn, in our DFT code, 23 runs (48 atoms): 90 to 3,106 s each on 4 vCPUs (AMD EPYC, Intel Xeon).", "relaxations with a learned potential, and not DFT (48 atoms): 7 s on one shared H100.", "relaxations with the learned potential PET-MAD, and not DFT (48 atoms): 56 s on 16 vCPUs (Intel Xeon).", "r²SCAN+rVV10 single point in our DFT code, 6 runs (108 atoms): 36 to 660 s each on 16 vCPUs (AMD EPYC, Intel Xeon).", "r²SCAN+rVV10 relaxation in our DFT code, 16 runs (108 atoms): 73 to 954 s each on 16 vCPUs (AMD EPYC, AMD EPYC 9755, Intel Xeon, Intel Xeon 6975P-C, Intel Xeon Platinum 8488C).", "HSE06 single point in our DFT code (108 atoms): 14 s on one H200.", "HSE06 relaxation in our DFT code, 10 runs (108 atoms): 519 to 2,356 s each on 16 vCPUs (AMD EPYC, Intel Xeon).", "HSE06 search for a lower electronic state in our DFT code, 4 runs (108 atoms): 772 to 2,542 s each on 32 vCPUs (AMD EPYC, AMD EPYC 9755, Intel Xeon).", "r²SCAN+rVV10 search for a lower electronic state in our DFT code, 5 runs (108 atoms): 269 to 673 s each on 16 vCPUs (AMD EPYC, Intel Xeon).", "screened hybrid single point in our DFT code (108 atoms): 24 s on one H100.", "screened hybrid single point with a search for a lower electronic state in our DFT code, 4 runs (108 atoms): 2,362 to 6,259 s each on 32 vCPUs (AMD EPYC, AMD EPYC 9755, Intel Xeon).", "rev-vdW-DF2 single point in our DFT code (108 atoms): 27 s on 16 vCPUs (AMD EPYC).", "rev-vdW-DF2 relaxation with a search for a lower electronic state in our DFT code, 4 runs (108 atoms): 70 to 586 s each on 16 vCPUs (AMD EPYC, Intel Xeon).", "r²SCAN+rVV10 spin–orbit single point in our DFT code (108 atoms): 14 s on one H100.", "r²SCAN+rVV10 spin–orbit single point with a search for a lower electronic state in our DFT code, 4 runs (108 atoms): 235 to 1,269 s each on 32 vCPUs (AMD EPYC, AMD EPYC 9755, Intel Xeon)."]}